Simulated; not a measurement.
{"formula": "Ti3Co2Au", "space_group": "P4/mmm", "property": "plasma frequency and Fermi velocity", "method": {"name": "r²SCAN", "program": "The DFT code and BoltzTraP2 26.3.1", "known_error": "In our tests on 28 metals, its plasma frequencies missed the measured ones by 13% in the median and were mostly too high, most of all in the magnets Fe and FeSn, at 1.7 and 2.6 times the measured."}, "notes": ["BoltzTraP2 interpolated the bands from 1360 irreducible k-points. The sums over the Fermi surface are at 300 K, without spin–orbit coupling. The plasma frequency is Drude's, unscreened. All electrons are taken to have one mean free path λ, which isn't calculated. Correlations that make electrons heavier are left out.", "These are the figures of the magnetic order that is given, and can change much with that order.", "The remaining notes are on the crystal's structure and ground state.", "r²SCAN puts the magnetic metals Cr, Fe and Co too low in energy beside many of their compounds, so one that has been made can seem unstable, most of all where that element is among its competing phases.", "r²SCAN can give a metal moments that are too large, or that the real one lacks, and can choose the wrong order."], "caution": "The crystal's structure or ground state is in some doubt; see the notes after the results.", "structure": {"cell": {"a": 2.949, "c": 10.018}, "sites": [["Ti", "1a", 0, 0, 0], ["Ti", "2g", 0, 0, 0.3036], ["Co", "2h", 0.5, 0.5, 0.1479], ["Au", "1d", 0.5, 0.5, 0.5]], "relaxed_in": "r²SCAN", "starting_structure": "a calculated one from the Alexandria database"}, "values": {"plasma_frequency_eV": 4.11, "rms_fermi_velocity_1e5_m_per_s": 3.61, "resistivity_times_mean_free_path_1e-16_ohm_m2": 11.4, "lowest_plasma_frequency_eV": 3.36, "highest_plasma_frequency_eV": 4.44, "resistivity_times_mean_free_path_along_best_axis_1e-16_ohm_m2": 9.76, "resistivity_times_mean_free_path_along_worst_axis_1e-16_ohm_m2": 17.0, "spin_polarisation_of_current_percent": 36}, "ground_state": {"method": "r²SCAN", "program": "dft", "energy_above_hull_meV_per_atom": 57, "magnetic_order": "ferromagnetic", "kind_of_order_is_decided_in_this_method": false}, "notes_on_the_results": {"notes": ["The plasma frequency is 4.44 eV in the ab plane and 3.36 along c, with a root mean square of 4.11.", "The resistivity times λ is 9.76 × 10⁻¹⁶ Ω m² in the ab plane and 17.0 along c, with a harmonic mean of 11.4.", "The mean plasma frequency is 3.39 eV for the majority spin and 2.33 eV for the minority spin, which add in squares. In these sums the two spins have 0.52 and 0.20 states per eV and atom, with root-mean-square velocities of 3.51 and 3.83 × 10⁵ m/s. With one relaxation time, the current's spin polarisation is 36%, in favour of the majority spin.", "The remaining notes are on the crystal's structure and ground state.", "The magnetic order is undecided, since the lowest states are too close to rank with confidence."]}, "run_times": {"this_property": ["r²SCAN single point with band energies, 8 runs (6 atoms, 1,152 k-points, spin-polarised): from 12 s (bands at 98 k-points) to 21 s (bands at 546 k-points) on 16 vCPUs (AMD EPYC), summing to 2.2 min.", "BoltzTraP2, band interpolation and Boltzmann transport, 4 runs (6 atoms, 12 bands): from 8 s (98 irreducible k-points) to 27 s (1,360 irreducible k-points) on 4 vCPUs (AMD EPYC), summing to 56 s.", "Together these used 39 vCPU-minutes."]}}